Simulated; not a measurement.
{"formula": "TlGeON", "space_group": "Pca2_1", "property": "electric field gradients and quadrupole couplings", "method": {"name": "r²SCAN+rVV10", "program": "dft", "known_error": "In our tests on 74 crystals, 83 quadrupole couplings of various elements lay typically 10% from the measured ones, and within 25% four times in five, though small ones can be far off."}, "notes": ["The gradients are for atoms at rest. Vzz is the tensor's principal value of largest size. A coupling is the size of eQVzz/h, for the isotope's tabulated quadrupole moment Q (Stone, IAEA, INDC(NDS)-0833, 2021).", "Spin–orbit coupling is left out, which can move the gradients at and beside Tl. In our tests it moved some heavy elements' by next to nothing, and Bi's in Bi₂Se₃ by over half.", "We haven't compared a gradient at Tl with measurement, so the known error doesn't cover it.", "The remaining notes are on the crystal's structure and ground state.", "The gap in r²SCAN+rVV10 is typically 20 to 30% too narrow, by our tests.", "With spin–orbit coupling a gap in r²SCAN+rVV10 is usually too narrow, so it needn't be nearer the real one than the gap without."], "caution": "Some of these results are doubtful; see the notes after them.", "structure": {"cell": {"a": 5.457, "b": 9.41, "c": 5.064}, "sites": [["Tl", "4a", 0.025, 0.1455, 0], ["Ge", "4a", 0.0775, 0.5851, 0.0348], ["O", "4a", 0.0283, 0.2456, 0.4665], ["N", "4a", 0.1099, 0.5616, 0.3974]], "relaxed_in": "r²SCAN+rVV10", "starting_structure": "a calculated one from the Open Quantum Materials Database"}, "values": {"sites": {"Tl": {"Vzz_1e21_V_per_m2": -12.1, "asymmetry": 0.98}, "Ge": {"Vzz_1e21_V_per_m2": -5.49, "asymmetry": 0.37, "isotope": "73Ge", "quadrupole_coupling_size_MHz": 26.0, "highest_NQR_line_MHz": 4.29}, "O": {"Vzz_1e21_V_per_m2": 8.49, "asymmetry": 0.18, "isotope": "17O", "quadrupole_coupling_size_MHz": 5.26, "highest_NQR_line_MHz": 1.57}, "N": {"Vzz_1e21_V_per_m2": -5.56, "asymmetry": 0.06, "Vzz_axis": "at 75° to its shortest bond (to Ge)", "isotope": "14N", "quadrupole_coupling_size_MHz": 2.75, "highest_NQR_line_MHz": 2.1}}}, "ground_state": {"method": "r²SCAN+rVV10", "program": "dft", "energy_above_hull_meV_per_atom": 12, "magnetic_order": "none"}, "notes_on_the_results": {"notes": ["Among the atoms of N, Vzz lies along 4 different directions.", "By Löwdin's projections, N's p orbital along the axis of Vzz holds 1.65 electrons, and the two across it 1.38 each on average. These counts move charge from anions to cations, so they compare only between sites with like neighbours, and to about 0.03 electron. In our tests such counts followed large changes of a gradient, but not always those of about 10%.", "Where the asymmetry is near 1, Vzz's sign and axis say little."]}, "run_times": {"this_property": ["r²SCAN+rVV10 single point with electric field gradients (16 atoms, 150 k-points): 57 s on 4 vCPUs (Intel Xeon).", "r²SCAN+rVV10 single point (16 atoms, 150 k-points): 65 s on 4 vCPUs (Intel Xeon).", "Together these used 8.1 vCPU-minutes."]}}